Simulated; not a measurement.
{"formula": "CrWO4", "space_group": "Cmmm", "property": "a calculation that gave no result", "of": {"calculation": "magnetocrystalline anisotropy", "settings": {"functional": "r2SCAN", "self-consistent": false}}, "method": {"name": "magnetocrystalline anisotropy, for the crystal as relaxed in r²SCAN+U (U = 1 eV on Cr and 3 eV on W)", "program": "dft"}, "notes": ["The remaining notes are on the crystal's structure and ground state.", "The gap in r²SCAN+U may be too narrow, but a U on Mo or W can also open a gap in a crystal that is really a metal.", "The magnetic orders were compared without spin–orbit coupling, which is strong on W, and can change which is lowest.", "r²SCAN+U can choose the wrong magnetic order, or give one to a crystal that really has none."], "caution": "The crystal's structure or ground state is in some doubt; see the notes after the results.", "structure": {"cell": {"a": 6.372, "b": 6.498, "c": 3.097}, "sites": [["Cr", "2a", 0, 0, 0], ["W", "2c", 0.5, 0, 0.5], ["O", "4h", 0.2002, 0, 0.5], ["O", "4i", 0, 0.3037, 0]], "relaxed_in": "r²SCAN+U (U = 1 eV on Cr and 3 eV on W)", "starting_structure": "a calculated one from the Materials Project"}, "ground_state": {"method": "r²SCAN+U", "program": "dft", "energy_above_hull_meV_per_atom": 12, "magnetic_order": "ferrimagnetic"}, "notes_on_the_results": {"notes": ["The anisotropy is not settled, since the spins' response to spin–orbit coupling comes out unstable. An unstable response may be the method's fault, or the calculated collinear order may be no minimum.", "The remaining notes are on the crystal's structure and ground state.", "The crystal's relaxation began in space group Fmmm with 24 atoms in the primitive cell, and ended within 0.03 Å of the higher symmetry of space group Cmmm.", "The crystal lies 12 meV per atom above another structure of this formula, one from the Materials Project in space group Cmmm too, with much the same sites.", "Against the structure on which the magnetic orders were first compared, the lowest one's relaxation shifts atoms by up to 0.10 Å.", "A U works against bonds between atoms of Mo or W, and favours moments in their place. In this crystal, atoms of Mo or W have moments, and their polyhedra share edges or faces. Not all such neighbours really bond. But if these do, their moments, their couplings and the gap may be false, and a form with shorter bonds may be more stable. An oxide may also seem much more stable than it is: of 36 with such moments, the U lowered the energy above the hull in 28, and by over 100 meV per atom in 11."]}, "run_times": {"this_calculation": ["r²SCAN single point with force-theorem magnetic anisotropy, stopped by an error, 3 runs (24 atoms, 81 k-points, spin-polarised): 1.7 to 2.5 min each on 16 vCPUs, summing to 6.2 min."]}}